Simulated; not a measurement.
{"formula": "Gd2V2O7", "space_group": "C2", "property": "phonon spectrum", "method": {"name": "harmonic phonons by finite displacements in r²SCAN+U", "program": "Our DFT code for the forces and phonopy 4.13 for the interpolation, with our own scripts for the force constants and sums", "known_error": "In our tests of r²SCAN, 11 of 136 crystals with a measured structure had an imaginary mode, and in 7 crystals whose lowest mode was at 20i to 73i cm⁻¹, VASP's lay within 9 cm⁻¹ of it."}, "notes": ["The force constants are from frozen waves at 6 distinct wavevectors, on a superlattice that is at least 10 Å across.", "The LO–TO splitting is from Born charges and ε∞ found by perturbation theory in our DFT code with PBEsol+U, on the crystal as relaxed in PBEsol+U, with a U of 2.4 eV on V, so the longitudinal modes and the highest frequency are less sure than the rest.", "The optical frequencies at Γ are without the shift of the longitudinal modes.", "The zone's boundary is listed only where a wave doubles the cell.", "The forces are those of its calculated ferrimagnetic order at 0 K.", "The dispersion's lines are in the reciprocal axes of the conventional cell, and run from Γ up to the wave that doubles the primitive cell. A point with * is interpolated, which is least sure for the lowest branches, and can make a real mode imaginary. At ζ = 0 the longitudinal modes have their shift for that direction.", "A negative frequency is an imaginary one.", "Wavevectors q are in the reciprocal axes of the conventional cell. After ≡ comes the shortest equivalent one.", "The remaining notes are on the crystal's structure and ground state.", "The crystal's structure is within 0.1 Å of space group C2/m.", "In our tests on oxides, the gap in r²SCAN with a U missed measured ones by 0.5 eV on average, and was about as often too wide as too narrow.", "r²SCAN+U can choose the wrong magnetic order, or give one to a crystal that really has none.", "With a U, an order of the d orbitals can distort a crystal far more than it really does."], "caution": "Some of these results are doubtful; see the notes after them.", "values": {"has_imaginary_modes": true, "most_imaginary_frequency_cm-1": -216, "most_imaginary_at": "q = (1/2, 1/2, 1/2)", "highest_frequency_cm-1": 823, "optical_frequencies_at_gamma_cm-1": [-197, 75, 88, 126, 129, 152, 160, 165, 184, 213, 237, 251, 272, 300, 321, 323, 362, 364, 373, 375, 399, 460, 474, 508, 523, 627, 675, 678, 715, 789], "highest_longitudinal_frequency_at_gamma_cm-1": 806, "frequencies_at_zone_boundary_cm-1": {"q = (1/2, 1/2, 1/2)": [-216, -28, 75, 76, 103, 113, 128, 135, 157, 167, 184, 190, 191, 232, 261, 270, 288, 328, 334, 349, 352, 370, 399, 418, 434, 444, 496, 590, 635, 689, 725, 770, 784], "q = (1/2, 1/2, 0)": [-212, -40, 40, 75, 89, 101, 134, 139, 145, 156, 170, 202, 207, 239, 271, 285, 289, 321, 325, 351, 352, 365, 399, 405, 425, 494, 523, 607, 635, 692, 724, 761, 772], "q = (1, 0, 0) ≡ (0, 1, 0)": [-163, 73, 88, 102, 104, 106, 133, 137, 148, 163, 176, 210, 218, 224, 250, 260, 308, 315, 316, 341, 386, 388, 407, 409, 419, 480, 492, 548, 632, 713, 721, 766, 810], "q = (1, 0, 1/2) ≡ (0, 1, 1/2)": [-121, 42, 64, 70, 91, 93, 134, 135, 143, 156, 177, 204, 212, 224, 250, 274, 284, 302, 339, 352, 385, 386, 396, 426, 441, 470, 498, 615, 635, 660, 713, 777, 778], "q = (0, 0, 1/2)": [-68, 76, 77, 79, 90, 91, 131, 133, 148, 169, 184, 196, 217, 238, 256, 274, 289, 311, 325, 344, 355, 388, 404, 418, 457, 484, 525, 629, 636, 681, 713, 756, 818]}, "dispersion_cm-1": {"(ζ, 0, 0)": {"ζ = 0": [-182, 0, 0, 0, 78, 89, 126, 129, 152, 161, 177, 184, 222, 237, 251, 272, 300, 323, 330, 362, 368, 375, 376, 434, 460, 491, 508, 623, 627, 678, 682, 732, 789], "ζ = 1/2*": [-205, -51, 51, 81, 82, 104, 120, 133, 146, 158, 172, 194, 204, 239, 260, 277, 302, 323, 327, 350, 359, 367, 395, 404, 450, 474, 535, 613, 642, 673, 734, 754, 767], "ζ = 1": [-163, 73, 88, 102, 104, 106, 133, 137, 148, 163, 176, 210, 218, 224, 250, 260, 308, 315, 316, 341, 386, 388, 407, 409, 419, 480, 492, 548, 632, 713, 721, 766, 810]}, "(0, ζ, 0)": {"ζ = 0": [-197, 0, 0, 0, 75, 88, 126, 129, 160, 165, 165, 184, 213, 237, 252, 300, 302, 321, 324, 363, 364, 373, 390, 399, 462, 474, 514, 523, 666, 675, 715, 785, 806], "ζ = 1/2*": [-176, 24, 61, 80, 89, 105, 127, 141, 150, 159, 166, 198, 220, 228, 250, 275, 301, 319, 325, 359, 361, 380, 402, 404, 448, 482, 492, 533, 656, 691, 715, 773, 817], "ζ = 1": [-163, 73, 88, 102, 104, 106, 133, 137, 148, 163, 176, 210, 218, 224, 250, 260, 308, 315, 316, 341, 386, 388, 407, 409, 419, 480, 492, 548, 632, 713, 721, 766, 810]}, "(0, 0, ζ)": {"ζ = 0": [0, 0, 0, 26, 82, 88, 126, 129, 152, 160, 175, 184, 237, 251, 252, 272, 300, 323, 323, 362, 364, 373, 375, 399, 460, 492, 508, 627, 654, 678, 712, 786, 789], "ζ = 1/4*": [-54, 46, 49, 73, 90, 93, 103, 143, 152, 164, 172, 191, 236, 247, 251, 279, 288, 310, 325, 357, 361, 383, 385, 410, 456, 498, 507, 627, 651, 676, 713, 767, 809], "ζ = 1/2": [-68, 76, 77, 79, 90, 91, 131, 133, 148, 169, 184, 196, 217, 238, 256, 274, 289, 311, 325, 344, 355, 388, 404, 418, 457, 484, 525, 629, 636, 681, 713, 756, 818]}}, "density_of_states": {"bin_width_cm-1": 50, "percent_of_modes": [2, 9, 12, 9, 7, 8, 8, 9, 7, 4, 2, 2, 4, 3, 4, 5, 1], "percent_imaginary": 4.3}, "mean_frequency_cm-1": null, "zero_point_energy_meV_per_atom": null, "vibrational_entropy_J_per_K_mol_atoms": null, "isochoric_heat_capacity_J_per_K_mol_atoms": null}, "structure": {"cell": {"a": 6.91, "b": 9.417, "c": 5.131, "beta": 101.19}, "sites": [["Gd", "2a", 0, 0, 0], ["Gd", "2a", 0, 0.3843, 0], ["V", "4c", 0.236, 0.6909, 0.4077], ["O", "2b", 0, 0.6897, 0.5], ["O", "4c", 0.0931, 0.1941, 0.2782], ["O", "4c", 0.2339, 0.5359, 0.2084], ["O", "4c", 0.236, 0.8526, 0.2179]], "relaxed_in": "r²SCAN+U (U = 1 eV on V)", "starting_structure": "a calculated one from the Alexandria database"}, "ground_state": {"method": "r²SCAN+U", "program": "our DFT code", "energy_above_hull_meV_per_atom": 114, "magnetic_order": "ferrimagnetic", "kind_of_order_is_decided_in_this_method": false}, "notes_on_the_results": {"notes": ["There are imaginary modes at 6 of the 6 wavevectors that were calculated. The lowest calculated mode is 216i cm⁻¹ at q = (1/2, 1/2, 1/2). It has 61% of its kinetic energy on O and 33% on V. O moves furthest. So the crystal would distort at 0 K, unless zero-point motion prevents it. Heat can make such a structure stable, which harmonic phonons can't show.", "The sums over the modes don't count as values, since they need every mode to be real. With every imaginary mode, which is 4.3% of all, taken as a real one of the same size, the sums over the zone give a mean frequency of 330 cm⁻¹, a zero-point energy of 61.4 meV per atom, and at 298 K an entropy of 22.8 and a heat capacity of 19.6 J/(K·mol of atoms).", "Its d or f orbitals are ordered, and how its modes split depends on which of their states the search found.", "The remaining notes are on the crystal's structure and ground state.", "The crystal's relaxation began in space group C2/m with 11 atoms in the primitive cell, and didn't keep that symmetry.", "Another structure of this formula, one from the Materials Project in space group Fd-3m, lies 53 meV per atom below the crystal.", "The magnetic order is undecided, since the lowest states are too close to rank with confidence.", "The gap depends on the order: in r²SCAN+U and on the same k-points, another state, with opposed spins and no net moment, has a gap that is 0.16 eV wider."]}, "run_times": {"this_property": ["Our DFT code, r²SCAN+U single point, 155 runs (spin-polarised): from 43 s (11 atoms, 360 k-points) to 3.7 min (22 atoms, 180 k-points) on 16 vCPUs (AMD EPYC), summing to 5.2 h.", "Our DFT code, PBEsol+U single point, 6 runs (11 atoms, spin-polarised): from 10 s (36 k-points, light settings) to 52 s (256 k-points) on 4 vCPUs (AMD EPYC), summing to 2.5 min.", "Our DFT code, PBEsol+U search for the lowest filling of the orbitals, 2 runs (11 atoms, 3×3×3 k-mesh, spin-polarised, light settings): 14 to 75 s each on 4 vCPUs (AMD EPYC).", "Our DFT code, PBEsol+U relaxation (11 atoms, 120 k-points, spin-polarised, 8 steps): 24 s on 16 vCPUs (AMD EPYC).", "Our DFT code, PBEsol+U single point with band energies, 2 runs (11 atoms, 240 k-points, spin-polarised): 18 s (bands at 35 k-points) and 33 s (bands at 223 k-points) on 16 vCPUs (AMD EPYC).", "Our DFT code, PBEsol+U DFPT permittivity and Born charges with their ground state (11 atoms, 144 k-points, 288-point k-mesh for the field's response in a reduced basis, 1,120-point k-mesh for the sum of the electric susceptibility, spin-polarised): 5.4 min on 16 vCPUs (AMD EPYC).", "phonopy, phonon spectrum and thermal properties from given force constants (11 atoms): 4 s on 4 vCPUs (AMD EPYC).", "phonopy, phonon density of states from given force constants (11 atoms): 3 s on 4 vCPUs (AMD EPYC).", "phonopy, phonon dispersion from given force constants (11 atoms): 2 s on 4 vCPUs (AMD EPYC).", "Together these used 85 vCPU-hours."]}}